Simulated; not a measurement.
{"material": "amorphous B₀.₇Ge₀.₃O₁.₆₅ on GaN", "family": "amorphous insulators on GaN and silicon carbide", "design": {"channel": "GaN", "host": "B", "guest": "Ge", "share": 0.3, "nitrogen": 0}, "what": "one periodic stack of amorphous B₀.₇Ge₀.₃O₁.₆₅ and GaN(0001), with two interfaces", "formula": "Ga120B34Ge15H18N120O90", "method": "Quenched from the melt with the learned potential PET-MAD, and partly relaxed in r²SCAN with the channel's inner planes held. The barriers use this stack's line-up, HSE06 edges for the channel, and dielectric-dependent PBE0 edges for the vibrating glass. The channel is two mirrored halves, whose backs are capped with hydrogen and face each other across a gap.", "check_against_measurements": {"summary": "Barriers for holes were compared with 18 photoemission values from three groups, mostly of simple oxides on GaN. A change of insulator within one group's values was 0.63 eV off, against 1.03 eV for predicting no change, but among the metal oxides alone it was hardly better than predicting no change. Barriers for electrons failed the same check (1.6 eV off, no better than no change), and oxynitrides, the interface's own dipole and the other properties are unchecked.", "properties": {"barrier for holes": {"bar": "missed, with an error in a change of 0.63 eV, where 0.5 was allowed and predicting no change gives 1.03", "least_change_taken_as_resolved": "0.65 eV"}}, "failed": {"barrier for electrons": "an error in a change of 1.63 eV, against a bar of 0.50 and 1.60 for predicting no change"}}, "known_limit": "Against 12 measured cases on GaN and SiC, ten of this method's conduction edges were within about 0.8 eV, as often high as low. MgO's was about 3 eV too low, and that of an oxide of Al and Ti 1.5 eV too high. So a change in the barrier for electrons between insulators was no better than predicting none.", "caveats": ["By our own rule, a cell is partly crystallised if its cations' strongest Bragg peak is over half a perfect crystal's. Glassy ones have 0.15 to 0.4 of it, and some lie between.", "The hybrid's gaps of these glasses can miss those of real films by about 2 eV either way. Silica's is 9.9 eV against a measured 8.9 (Afanas'ev and Stesmans, 2000), and MgO's barriers on GaN are 2.3 eV for holes and 0.1 for electrons, against a measured 1.2 and 2.8 (Supardan and colleagues, 2019)."], "quench_ps": 13.8, "partly_crystallised": false, "strongest_bragg_peak_of_the_cations": 0.169, "barriers_ev": {"electrons": 3.179, "holes": 2.551}, "r2scan_gap_at_one_k_point_ev": 2.319, "largest_force_left_ev_angstrom": 0.065, "structure_from_learned_potential": {"lattice_angstrom": [[9.567, 5.524, 0.0], [-9.567, 5.524, 0.0], [0.0, 0.0, 48.707]], "sites_fractional": [["Ga", 0.0021, 0.4989, 0.5741], ["Ga", 0.1615, 0.833, 0.5728], ["Ga", 0.0003, 0.9951, 0.5772], ["Ga", 0.1732, 0.3349, 0.5817], ["Ga", 0.3288, 0.6634, 0.5734], ["Ga", 0.341, 0.1641, 0.5771], ["Ga", 0.5022, 0.4966, 0.5751], ["Ga", 0.6589, 0.8263, 0.5758], ["Ga", 0.4973, 0.9982, 0.5727], ["Ga", 0.6735, 0.3342, 0.5765], ["Ga", 0.8353, 0.6663, 0.5742], ["Ga", 0.8355, 0.1623, 0.5794], ["N", 0.1653, 0.6662, 0.5615], ["N", 0.3319, 0.9974, 0.5611], ["N", 0.1713, 0.1682, 0.566], ["N", 0.3328, 0.4982, 0.5636], ["N", 0.4956, 0.8308, 0.5616], ["N", 0.505, 0.3289, 0.5625], ["N", 0.6663, 0.6648, 0.5627], ["N", 0.8308, 0.9941, 0.5644], ["N", 0.6698, 0.1634, 0.564], ["N", 0.8369, 0.4994, 0.5615], ["N", 0.9964, 0.8325, 0.5606], ["N", 0.0035, 0.3301, 0.5653], ["Ga", 0.1662, 0.6667, 0.5218], ["Ga", 0.333, 0.0003, 0.5218], ["Ga", 0.1676, 0.1675, 0.5244], ["Ga", 0.3324, 0.4984, 0.5232], ["Ga", 0.4997, 0.8329, 0.5219], ["Ga", 0.5008, 0.3321, 0.5229], ["Ga", 0.6666, 0.6665, 0.5227], ["Ga", 0.8333, 0.9993, 0.5238], ["Ga", 0.6686, 0.1673, 0.5233], ["Ga", 0.8336, 0.4999, 0.5221], ["Ga", 0.999, 0.8336, 0.5217], ["Ga", 0.001, 0.332, 0.5241], ["N", 0.0, 0.5, 0.5096], ["N", 0.1667, 0.8333, 0.5096], ["N", 0.0, 0.0, 0.5096], ["N", 0.1667, 0.3333, 0.5096], ["N", 0.3333, 0.6667, 0.5096], ["N", 0.3333, 0.1667, 0.5096], ["N", 0.5, 0.5, 0.5096], ["N", 0.6667, 0.8333, 0.5096], ["N", 0.5, 0.0, 0.5096], ["N", 0.6667, 0.3333, 0.5096], ["N", 0.8333, 0.6667, 0.5096], ["N", 0.8333, 0.1667, 0.5096], ["Ga", 0.0, 0.5, 0.4694], ["Ga", 0.1667, 0.8333, 0.4694], ["Ga", 0.0, 0.0, 0.4694], ["Ga", 0.1667, 0.3333, 0.4694], ["Ga", 0.3333, 0.6667, 0.4694], ["Ga", 0.3333, 0.1667, 0.4694], ["Ga", 0.5, 0.5, 0.4694], ["Ga", 0.6667, 0.8333, 0.4694], ["Ga", 0.5, 0.0, 0.4694], ["Ga", 0.6667, 0.3333, 0.4694], ["Ga", 0.8333, 0.6667, 0.4694], ["Ga", 0.8333, 0.1667, 0.4694], ["N", 0.1667, 0.6667, 0.4563], ["N", 0.3333, 1.0, 0.4563], ["N", 0.1667, 0.1667, 0.4563], ["N", 0.3333, 0.5, 0.4563], ["N", 0.5, 0.8333, 0.4563], ["N", 0.5, 0.3333, 0.4563], ["N", 0.6667, 0.6667, 0.4563], ["N", 0.8333, 1.0, 0.4563], ["N", 0.6667, 0.1667, 0.4563], ["N", 0.8333, 0.5, 0.4563], ["N", 0.0, 0.8333, 0.4563], ["N", 1.0, 0.3333, 0.4563], ["Ga", 0.1667, 0.6667, 0.4161], ["Ga", 0.3333, 1.0, 0.4161], ["Ga", 0.1667, 0.1667, 0.4161], ["Ga", 0.3333, 0.5, 0.4161], ["Ga", 0.5, 0.8333, 0.4161], ["Ga", 0.5, 0.3333, 0.4161], ["Ga", 0.6667, 0.6667, 0.4161], ["Ga", 0.8333, 1.0, 0.4161], ["Ga", 0.6667, 0.1667, 0.4161], ["Ga", 0.8333, 0.5, 0.4161], ["Ga", 0.0, 0.8333, 0.4161], ["Ga", 1.0, 0.3333, 0.4161], ["N", 0.0, 0.5, 0.4029], ["N", 0.1667, 0.8333, 0.4029], ["N", 0.0, 0.0, 0.4029], ["N", 0.1667, 0.3333, 0.4029], ["N", 0.3333, 0.6667, 0.4029], ["N", 0.3333, 0.1667, 0.4029], ["N", 0.5, 0.5, 0.4029], ["N", 0.6667, 0.8333, 0.4029], ["N", 0.5, 0.0, 0.4029], ["N", 0.6667, 0.3333, 0.4029], ["N", 0.8333, 0.6667, 0.4029], ["N", 0.8333, 0.1667, 0.4029], ["Ga", 0.0, 0.5, 0.3628], ["Ga", 0.1667, 0.8333, 0.3628], ["Ga", 0.0, 0.0, 0.3628], ["Ga", 0.1667, 0.3333, 0.3628], ["Ga", 0.3333, 0.6667, 0.3628], ["Ga", 0.3333, 0.1667, 0.3628], ["Ga", 0.5, 0.5, 0.3628], ["Ga", 0.6667, 0.8333, 0.3628], ["Ga", 0.5, 0.0, 0.3628], ["Ga", 0.6667, 0.3333, 0.3628], ["Ga", 0.8333, 0.6667, 0.3628], ["Ga", 0.8333, 0.1667, 0.3628], ["N", 0.1667, 0.6667, 0.3496], ["N", 0.3333, 1.0, 0.3496], ["N", 0.1667, 0.1667, 0.3496], ["N", 0.3333, 0.5, 0.3496], ["N", 0.5, 0.8333, 0.3496], ["N", 0.5, 0.3333, 0.3496], ["N", 0.6667, 0.6667, 0.3496], ["N", 0.8333, 1.0, 0.3496], ["N", 0.6667, 0.1667, 0.3496], ["N", 0.8333, 0.5, 0.3496], ["N", 0.0, 0.8333, 0.3496], ["N", 1.0, 0.3333, 0.3496], ["H", 0.3333, 1.0, 0.3287], ["H", 0.1667, 0.1667, 0.3287], ["H", 0.3333, 0.5, 0.3287], ["H", 0.5, 0.8333, 0.3287], ["H", 0.6667, 0.6667, 0.3287], ["H", 0.6667, 0.1667, 0.3287], ["H", 0.8333, 0.5, 0.3287], ["H", 0.0, 0.8333, 0.3287], ["H", 1.0, 0.3333, 0.3287], ["Ga", 0.9973, 0.5046, 0.9988], ["Ga", 0.1642, 0.8324, 0.0008], ["Ga", 0.9958, 0.9965, 0.0009], ["Ga", 0.1637, 0.3344, 0.9999], ["Ga", 0.3297, 0.6676, 0.9995], ["Ga", 0.3329, 0.1661, 0.0058], ["Ga", 0.4992, 0.5029, 0.9988], ["Ga", 0.6687, 0.8314, 0.0002], ["Ga", 0.5034, 0.0025, 0.9996], ["Ga", 0.6631, 0.3263, 0.998], ["Ga", 0.828, 0.6657, 0.0029], ["Ga", 0.8302, 0.1654, 0.0008], ["N", 0.1641, 0.6668, 0.0139], ["N", 0.3327, 0.9991, 0.0133], ["N", 0.1653, 0.1672, 0.013], ["N", 0.3305, 0.4989, 0.0122], ["N", 0.5001, 0.8327, 0.0119], ["N", 0.499, 0.3348, 0.0124], ["N", 0.6612, 0.663, 0.0145], ["N", 0.8316, 0.9997, 0.0142], ["N", 0.6672, 0.1665, 0.0142], ["N", 0.8256, 0.4956, 0.0129], ["N", 0.9978, 0.8334, 0.0145], ["N", 0.9994, 0.3372, 0.0122], ["Ga", 0.166, 0.666, 0.0533], ["Ga", 0.3335, 0.9984, 0.0538], ["Ga", 0.1653, 0.1668, 0.0539], ["Ga", 0.3334, 0.5002, 0.0527], ["Ga", 0.5002, 0.8332, 0.0526], ["Ga", 0.5023, 0.3356, 0.0532], ["Ga", 0.6658, 0.6663, 0.0538], ["Ga", 0.8326, 0.9998, 0.0536], ["Ga", 0.667, 0.167, 0.0534], ["Ga", 0.8323, 0.4986, 0.0529], ["Ga", 0.0, 0.8336, 0.0539], ["Ga", 0.9997, 0.3344, 0.0528], ["N", 0.0, 0.5, 0.0665], ["N", 0.1667, 0.8333, 0.0665], ["N", 0.0, 0.0, 0.0665], ["N", 0.1667, 0.3333, 0.0665], ["N", 0.3333, 0.6667, 0.0665], ["N", 0.3333, 0.1667, 0.0665], ["N", 0.5, 0.5, 0.0665], ["N", 0.6667, 0.8333, 0.0665], ["N", 0.5, 0.0, 0.0665], ["N", 0.6667, 0.3333, 0.0665], ["N", 0.8333, 0.6667, 0.0665], ["N", 0.8333, 0.1667, 0.0665], ["Ga", 0.0, 0.5, 0.1066], ["Ga", 0.1667, 0.8333, 0.1066], ["Ga", 0.0, 0.0, 0.1066], ["Ga", 0.1667, 0.3333, 0.1066], ["Ga", 0.3333, 0.6667, 0.1066], ["Ga", 0.3333, 0.1667, 0.1066], ["Ga", 0.5, 0.5, 0.1066], ["Ga", 0.6667, 0.8333, 0.1066], ["Ga", 0.5, 0.0, 0.1066], ["Ga", 0.6667, 0.3333, 0.1066], ["Ga", 0.8333, 0.6667, 0.1066], ["Ga", 0.8333, 0.1667, 0.1066], ["N", 0.1667, 0.6667, 0.1198], ["N", 0.3333, 1.0, 0.1198], ["N", 0.1667, 0.1667, 0.1198], ["N", 0.3333, 0.5, 0.1198], ["N", 0.5, 0.8333, 0.1198], ["N", 0.5, 0.3333, 0.1198], ["N", 0.6667, 0.6667, 0.1198], ["N", 0.8333, 1.0, 0.1198], ["N", 0.6667, 0.1667, 0.1198], ["N", 0.8333, 0.5, 0.1198], ["N", 0.0, 0.8333, 0.1198], ["N", 1.0, 0.3333, 0.1198], ["Ga", 0.1667, 0.6667, 0.16], ["Ga", 0.3333, 1.0, 0.16], ["Ga", 0.1667, 0.1667, 0.16], ["Ga", 0.3333, 0.5, 0.16], ["Ga", 0.5, 0.8333, 0.16], ["Ga", 0.5, 0.3333, 0.16], ["Ga", 0.6667, 0.6667, 0.16], ["Ga", 0.8333, 1.0, 0.16], ["Ga", 0.6667, 0.1667, 0.16], ["Ga", 0.8333, 0.5, 0.16], ["Ga", 0.0, 0.8333, 0.16], ["Ga", 1.0, 0.3333, 0.16], ["N", 0.0, 0.5, 0.1731], ["N", 0.1667, 0.8333, 0.1731], ["N", 0.0, 0.0, 0.1731], ["N", 0.1667, 0.3333, 0.1731], ["N", 0.3333, 0.6667, 0.1731], ["N", 0.3333, 0.1667, 0.1731], ["N", 0.5, 0.5, 0.1731], ["N", 0.6667, 0.8333, 0.1731], ["N", 0.5, 0.0, 0.1731], ["N", 0.6667, 0.3333, 0.1731], ["N", 0.8333, 0.6667, 0.1731], ["N", 0.8333, 0.1667, 0.1731], ["Ga", 0.0, 0.5, 0.2133], ["Ga", 0.1667, 0.8333, 0.2133], ["Ga", 0.0, 0.0, 0.2133], ["Ga", 0.1667, 0.3333, 0.2133], ["Ga", 0.3333, 0.6667, 0.2133], ["Ga", 0.3333, 0.1667, 0.2133], ["Ga", 0.5, 0.5, 0.2133], ["Ga", 0.6667, 0.8333, 0.2133], ["Ga", 0.5, 0.0, 0.2133], ["Ga", 0.6667, 0.3333, 0.2133], ["Ga", 0.8333, 0.6667, 0.2133], ["Ga", 0.8333, 0.1667, 0.2133], ["N", 0.1667, 0.6667, 0.2264], ["N", 0.3333, 1.0, 0.2264], ["N", 0.1667, 0.1667, 0.2264], ["N", 0.3333, 0.5, 0.2264], ["N", 0.5, 0.8333, 0.2264], ["N", 0.5, 0.3333, 0.2264], ["N", 0.6667, 0.6667, 0.2264], ["N", 0.8333, 1.0, 0.2264], ["N", 0.6667, 0.1667, 0.2264], ["N", 0.8333, 0.5, 0.2264], ["N", 0.0, 0.8333, 0.2264], ["N", 1.0, 0.3333, 0.2264], ["H", 0.3333, 1.0, 0.2474], ["H", 0.1667, 0.1667, 0.2474], ["H", 0.3333, 0.5, 0.2474], ["H", 0.5, 0.8333, 0.2474], ["H", 0.6667, 0.6667, 0.2474], ["H", 0.6667, 0.1667, 0.2474], ["H", 0.8333, 0.5, 0.2474], ["H", 0.0, 0.8333, 0.2474], ["H", 1.0, 0.3333, 0.2474], ["B", 0.8909, 0.4559, 0.7729], ["O", 0.0704, 0.8297, 0.7921], ["O", 0.9527, 0.5855, 0.7853], ["O", 0.0783, 0.7733, 0.8395], ["Ge", 0.8289, 0.0956, 0.85], ["B", 0.0761, 0.8976, 0.6238], ["O", 0.7018, 0.811, 0.9642], ["O", 0.5471, 0.8615, 0.8184], ["B", 0.1902, 0.6906, 0.6806], ["O", 0.9702, 0.528, 0.9623], ["B", 0.0235, 0.7185, 0.7745], ["O", 0.1448, 0.8323, 0.9638], ["B", 0.0393, 0.1594, 0.89], ["O", 0.8268, 0.108, 0.814], ["O", 0.9506, 0.4389, 0.7498], ["O", 0.8252, 0.8162, 0.9249], ["O", 0.1443, 0.5588, 0.8334], ["O", 0.2064, 0.6186, 0.701], ["O", 0.6116, 0.4754, 0.6498], ["O", 0.5855, 0.5693, 0.9038], ["B", 0.2719, 0.6164, 0.8466], ["Ge", 0.8657, 0.8402, 0.8542], ["B", 0.6773, 0.7237, 0.7874], ["B", 0.5783, 0.4506, 0.8936], ["O", 0.2906, 0.6769, 0.6139], ["O", 0.5616, 0.0981, 0.6754], ["O", 0.5837, 0.3267, 0.6979], ["O", 0.3003, 0.0587, 0.9052], ["O", 0.2874, 0.647, 0.9636], ["O", 0.4599, 0.8047, 0.6631], ["O", 0.9681, 0.1551, 0.9136], ["O", 0.5065, 0.15, 0.8638], ["O", 0.8556, 0.8979, 0.682], ["O", 0.9945, 0.1802, 0.865], ["O", 0.7447, 0.3491, 0.6117], ["B", 0.8443, 0.088, 0.6401], ["O", 0.0856, 0.0904, 0.6923], ["O", 0.4474, 0.6988, 0.9265], ["B", 0.5778, 0.1508, 0.9499], ["O", 0.237, 0.1862, 0.936], ["Ge", 0.6909, 0.9672, 0.7968], ["O", 0.3289, 0.9594, 0.6489], ["O", 0.3774, 0.128, 0.6127], ["O", 0.7621, 0.9166, 0.857], ["O", 0.8422, 0.6515, 0.6113], ["O", 0.7863, 0.2107, 0.7353], ["B", 0.6239, 0.1753, 0.8498], ["O", 0.1453, 0.8417, 0.6098], ["O", 0.3813, 0.6284, 0.832], ["O", 0.7194, 0.1513, 0.8634], ["O", 0.2928, 0.6568, 0.8737], ["B", 0.1749, 0.0547, 0.7042], ["O", 0.5767, 0.7712, 0.6106], ["O", 0.0112, 0.9631, 0.6136], ["O", 0.6291, 0.2793, 0.9621], ["O", 0.7786, 0.3472, 0.7856], ["O", 0.6299, 0.4084, 0.7427], ["Ge", 0.4801, 0.1647, 0.8985], ["O", 0.9879, 0.3378, 0.7096], ["O", 0.3779, 0.4299, 0.653], ["O", 0.4088, 0.4368, 0.7632], ["O", 0.8419, 0.5394, 0.6613], ["B", 0.1914, 0.6397, 0.8923], ["O", 0.7095, 0.6368, 0.7736], ["O", 0.1995, 0.817, 0.6852], ["O", 0.5063, 0.5032, 0.9615], ["Ge", 0.0277, 0.6019, 0.8487], ["O", 0.5783, 0.3641, 0.7999], ["Ge", 0.4716, 0.556, 0.9303], ["B", 0.2329, 0.131, 0.9101], ["B", 0.7925, 0.7817, 0.9519], ["O", 0.9806, 0.9111, 0.8265], ["B", 0.2321, 0.3061, 0.9399], ["O", 0.0865, 0.8895, 0.6525], ["O", 0.512, 0.0253, 0.9631], ["O", 0.0297, 0.5427, 0.6137], ["B", 0.4965, 0.72, 0.8184], ["Ge", 0.4754, 0.146, 0.699], ["O", 0.3072, 0.1172, 0.6931], ["B", 0.7249, 0.5557, 0.6654], ["Ge", 0.4674, 0.8135, 0.6274], ["O", 0.2186, 0.6695, 0.9196], ["O", 0.7051, 0.0007, 0.6479], ["O", 0.6072, 0.9969, 0.7698], ["O", 0.7569, 0.6618, 0.8479], ["Ge", 0.6312, 0.0574, 0.7365], ["O", 0.9249, 0.7663, 0.7113], ["O", 0.4597, 0.431, 0.7155], ["O", 0.5864, 0.1434, 0.9213], ["B", 0.7573, 0.5428, 0.8551], ["B", 0.1579, 0.6223, 0.6273], ["O", 0.1595, 0.3913, 0.6661], ["O", 0.8392, 0.163, 0.9633], ["B", 0.9093, 0.3308, 0.7316], ["B", 0.0439, 0.8358, 0.819], ["B", 0.3807, 0.0211, 0.6243], ["O", 0.4856, 0.0768, 0.7309], ["O", 0.6329, 0.9415, 0.7112], ["B", 0.914, 0.7938, 0.9091], ["O", 0.6423, 0.2162, 0.823], ["B", 0.669, 0.313, 0.8031], ["B", 0.3744, 0.4335, 0.7357], ["O", 0.0571, 0.5902, 0.8837], ["O", 0.7585, 0.864, 0.7842], ["Ge", 0.1628, 0.4415, 0.7001], ["O", 0.1564, 0.1475, 0.8899], ["O", 0.1413, 0.9653, 0.726], ["O", 0.7307, 0.6549, 0.6826], ["O", 0.154, 0.6376, 0.6542], ["B", 0.9635, 0.0315, 0.6776], ["O", 0.8458, 0.7005, 0.9646], ["O", 0.4839, 0.4476, 0.6101], ["O", 0.0443, 0.742, 0.7473], ["O", 0.4643, 0.9652, 0.6122], ["O", 0.1362, 0.2966, 0.9606], ["B", 0.0381, 0.8286, 0.7282], ["B", 0.8435, 0.777, 0.6919], ["O", 0.8478, 0.5031, 0.8442], ["Ge", 0.9644, 0.1353, 0.949], ["O", 0.9479, 0.1124, 0.6585], ["B", 0.5606, 0.3947, 0.7188], ["B", 0.2029, 0.8911, 0.6619], ["O", 0.4875, 0.3262, 0.905], ["B", 0.2438, 0.3929, 0.6449], ["O", 0.296, 0.4201, 0.9242], ["O", 0.5602, 0.6611, 0.8036], ["O", 0.9692, 0.7128, 0.9166], ["Ge", 0.5997, 0.9627, 0.677], ["Ge", 0.8473, 0.5121, 0.6261], ["Ge", 0.5752, 0.4611, 0.7718], ["B", 0.321, 0.6751, 0.9369], ["O", 0.6615, 0.4499, 0.8729], ["O", 0.9556, 0.8587, 0.8843], ["O", 0.2524, 0.4271, 0.7287], ["O", 0.1924, 0.3666, 0.6188], ["O", 0.8727, 0.147, 0.6152], ["B", 0.4906, 0.454, 0.6374], ["O", 0.9881, 0.0056, 0.9634], ["Ge", 0.0024, 0.6871, 0.95]]}, "structure_after_r2scan": {"lattice_angstrom": [[9.567, 5.524, 0.0], [-9.567, 5.524, 0.0], [0.0, 0.0, 48.707]], "sites_fractional": [["Ga", 0.003, 0.4999, 0.5739], ["Ga", 0.1614, 0.8341, 0.5729], ["Ga", 0.9994, 0.9958, 0.5772], ["Ga", 0.1718, 0.3344, 0.5816], ["Ga", 0.3292, 0.664, 0.5736], ["Ga", 0.3392, 0.1638, 0.5769], ["Ga", 0.5024, 0.5, 0.5757], ["Ga", 0.6606, 0.8295, 0.5759], ["Ga", 0.497, 0.999, 0.5728], ["Ga", 0.6755, 0.3349, 0.5764], ["Ga", 0.8351, 0.6668, 0.5743], ["Ga", 0.8357, 0.164, 0.5785], ["N", 0.1662, 0.6677, 0.5616], ["N", 0.332, 0.9986, 0.5609], ["N", 0.1707, 0.1685, 0.5657], ["N", 0.332, 0.4984, 0.5636], ["N", 0.4952, 0.8312, 0.5617], ["N", 0.5054, 0.3324, 0.5638], ["N", 0.6671, 0.6672, 0.5627], ["N", 0.8316, 0.9958, 0.5639], ["N", 0.6691, 0.1638, 0.5637], ["N", 0.8377, 0.5003, 0.5613], ["N", 0.9964, 0.8331, 0.5606], ["N", 0.0043, 0.3318, 0.5648], ["Ga", 0.1665, 0.667, 0.5219], ["Ga", 0.333, 0.0004, 0.5218], ["Ga", 0.1673, 0.1675, 0.5244], ["Ga", 0.3322, 0.4984, 0.5233], ["Ga", 0.4997, 0.8329, 0.522], ["Ga", 0.5009, 0.333, 0.5233], ["Ga", 0.6669, 0.667, 0.5228], ["Ga", 0.8334, 0.9993, 0.5236], ["Ga", 0.6683, 0.1671, 0.5231], ["Ga", 0.8339, 0.5003, 0.5221], ["Ga", 0.9989, 0.8336, 0.5218], ["Ga", 0.0012, 0.3324, 0.5239], ["N", 0.0, 0.5, 0.5096], ["N", 0.1667, 0.8333, 0.5096], ["N", 0.0, 0.0, 0.5096], ["N", 0.1667, 0.3333, 0.5096], ["N", 0.3333, 0.6667, 0.5096], ["N", 0.3333, 0.1667, 0.5096], ["N", 0.5, 0.5, 0.5096], ["N", 0.6667, 0.8333, 0.5096], ["N", 0.5, 0.0, 0.5096], ["N", 0.6667, 0.3333, 0.5096], ["N", 0.8333, 0.6667, 0.5096], ["N", 0.8333, 0.1667, 0.5096], ["Ga", 0.0, 0.5, 0.4694], ["Ga", 0.1667, 0.8333, 0.4694], ["Ga", 0.0, 0.0, 0.4694], ["Ga", 0.1667, 0.3333, 0.4694], ["Ga", 0.3333, 0.6667, 0.4694], ["Ga", 0.3333, 0.1667, 0.4694], ["Ga", 0.5, 0.5, 0.4694], ["Ga", 0.6667, 0.8333, 0.4694], ["Ga", 0.5, 0.0, 0.4694], ["Ga", 0.6667, 0.3333, 0.4694], ["Ga", 0.8333, 0.6667, 0.4694], ["Ga", 0.8333, 0.1667, 0.4694], ["N", 0.1667, 0.6667, 0.4563], ["N", 0.3333, 1.0, 0.4563], ["N", 0.1667, 0.1667, 0.4563], ["N", 0.3333, 0.5, 0.4563], ["N", 0.5, 0.8333, 0.4563], ["N", 0.5, 0.3333, 0.4563], ["N", 0.6667, 0.6667, 0.4563], ["N", 0.8333, 1.0, 0.4563], ["N", 0.6667, 0.1667, 0.4563], ["N", 0.8333, 0.5, 0.4563], ["N", 0.0, 0.8333, 0.4563], ["N", 1.0, 0.3333, 0.4563], ["Ga", 0.1667, 0.6667, 0.4161], ["Ga", 0.3333, 1.0, 0.4161], ["Ga", 0.1667, 0.1667, 0.4161], ["Ga", 0.3333, 0.5, 0.4161], ["Ga", 0.5, 0.8333, 0.4161], ["Ga", 0.5, 0.3333, 0.4161], ["Ga", 0.6667, 0.6667, 0.4161], ["Ga", 0.8333, 1.0, 0.4161], ["Ga", 0.6667, 0.1667, 0.4161], ["Ga", 0.8333, 0.5, 0.4161], ["Ga", 0.0, 0.8333, 0.4161], ["Ga", 1.0, 0.3333, 0.4161], ["N", 0.0, 0.5, 0.4029], ["N", 0.1667, 0.8333, 0.4029], ["N", 0.0, 0.0, 0.4029], ["N", 0.1667, 0.3333, 0.4029], ["N", 0.3333, 0.6667, 0.4029], ["N", 0.3333, 0.1667, 0.4029], ["N", 0.5, 0.5, 0.4029], ["N", 0.6667, 0.8333, 0.4029], ["N", 0.5, 0.0, 0.4029], ["N", 0.6667, 0.3333, 0.4029], ["N", 0.8333, 0.6667, 0.4029], ["N", 0.8333, 0.1667, 0.4029], ["Ga", 0.0, 0.5, 0.3628], ["Ga", 0.1667, 0.8333, 0.3628], ["Ga", 0.0, 0.0, 0.3628], ["Ga", 0.1667, 0.3333, 0.3628], ["Ga", 0.3333, 0.6667, 0.3628], ["Ga", 0.3333, 0.1667, 0.3628], ["Ga", 0.5, 0.5, 0.3628], ["Ga", 0.6667, 0.8333, 0.3628], ["Ga", 0.5, 0.0, 0.3628], ["Ga", 0.6667, 0.3333, 0.3628], ["Ga", 0.8333, 0.6667, 0.3628], ["Ga", 0.8333, 0.1667, 0.3628], ["N", 0.1667, 0.6667, 0.3496], ["N", 0.3333, 1.0, 0.3496], ["N", 0.1667, 0.1667, 0.3496], ["N", 0.3333, 0.5, 0.3496], ["N", 0.5, 0.8333, 0.3496], ["N", 0.5, 0.3333, 0.3496], ["N", 0.6667, 0.6667, 0.3496], ["N", 0.8333, 1.0, 0.3496], ["N", 0.6667, 0.1667, 0.3496], ["N", 0.8333, 0.5, 0.3496], ["N", 0.0, 0.8333, 0.3496], ["N", 1.0, 0.3333, 0.3496], ["H", 0.3333, 1.0, 0.3287], ["H", 0.1667, 0.1667, 0.3287], ["H", 0.3333, 0.5, 0.3287], ["H", 0.5, 0.8333, 0.3287], ["H", 0.6667, 0.6667, 0.3287], ["H", 0.6667, 0.1667, 0.3287], ["H", 0.8333, 0.5, 0.3287], ["H", 0.0, 0.8333, 0.3287], ["H", 1.0, 0.3333, 0.3287], ["Ga", 0.9994, 0.5061, 0.9985], ["Ga", 0.1662, 0.8346, 0.0005], ["Ga", 0.9984, 0.9993, 0.001], ["Ga", 0.1662, 0.3371, 0.9997], ["Ga", 0.3324, 0.6698, 0.9997], ["Ga", 0.3348, 0.1679, 0.0057], ["Ga", 0.5008, 0.504, 0.9995], ["Ga", 0.6724, 0.8336, 0.9994], ["Ga", 0.5053, 0.0028, 0.9995], ["Ga", 0.6628, 0.3262, 0.9979], ["Ga", 0.8302, 0.6675, 0.0024], ["Ga", 0.8322, 0.1672, 0.001], ["N", 0.166, 0.6686, 0.0137], ["N", 0.3348, 0.0006, 0.0131], ["N", 0.1677, 0.17, 0.013], ["N", 0.3321, 0.5007, 0.0124], ["N", 0.5038, 0.8341, 0.012], ["N", 0.5009, 0.3361, 0.0128], ["N", 0.6643, 0.6656, 0.0143], ["N", 0.8336, 0.0013, 0.0142], ["N", 0.6685, 0.1676, 0.0142], ["N", 0.827, 0.4966, 0.0124], ["N", 0.9996, 0.8352, 0.0144], ["N", 0.0018, 0.3393, 0.0122], ["Ga", 0.1662, 0.6663, 0.0532], ["Ga", 0.3336, 0.9984, 0.0537], ["Ga", 0.1655, 0.1672, 0.0538], ["Ga", 0.3332, 0.5003, 0.0528], ["Ga", 0.501, 0.8334, 0.0525], ["Ga", 0.5025, 0.3357, 0.0534], ["Ga", 0.6663, 0.6669, 0.0537], ["Ga", 0.8325, 0.9998, 0.0535], ["Ga", 0.6671, 0.1671, 0.0534], ["Ga", 0.8324, 0.4988, 0.0527], ["Ga", 0.0001, 0.8337, 0.0538], ["Ga", 0.0001, 0.3348, 0.0527], ["N", 0.0, 0.5, 0.0665], ["N", 0.1667, 0.8333, 0.0665], ["N", 0.0, 0.0, 0.0665], ["N", 0.1667, 0.3333, 0.0665], ["N", 0.3333, 0.6667, 0.0665], ["N", 0.3333, 0.1667, 0.0665], ["N", 0.5, 0.5, 0.0665], ["N", 0.6667, 0.8333, 0.0665], ["N", 0.5, 0.0, 0.0665], ["N", 0.6667, 0.3333, 0.0665], ["N", 0.8333, 0.6667, 0.0665], ["N", 0.8333, 0.1667, 0.0665], ["Ga", 0.0, 0.5, 0.1066], ["Ga", 0.1667, 0.8333, 0.1066], ["Ga", 0.0, 0.0, 0.1066], ["Ga", 0.1667, 0.3333, 0.1066], ["Ga", 0.3333, 0.6667, 0.1066], ["Ga", 0.3333, 0.1667, 0.1066], ["Ga", 0.5, 0.5, 0.1066], ["Ga", 0.6667, 0.8333, 0.1066], ["Ga", 0.5, 0.0, 0.1066], ["Ga", 0.6667, 0.3333, 0.1066], ["Ga", 0.8333, 0.6667, 0.1066], ["Ga", 0.8333, 0.1667, 0.1066], ["N", 0.1667, 0.6667, 0.1198], ["N", 0.3333, 1.0, 0.1198], ["N", 0.1667, 0.1667, 0.1198], ["N", 0.3333, 0.5, 0.1198], ["N", 0.5, 0.8333, 0.1198], ["N", 0.5, 0.3333, 0.1198], ["N", 0.6667, 0.6667, 0.1198], ["N", 0.8333, 1.0, 0.1198], ["N", 0.6667, 0.1667, 0.1198], ["N", 0.8333, 0.5, 0.1198], ["N", 0.0, 0.8333, 0.1198], ["N", 1.0, 0.3333, 0.1198], ["Ga", 0.1667, 0.6667, 0.16], ["Ga", 0.3333, 1.0, 0.16], ["Ga", 0.1667, 0.1667, 0.16], ["Ga", 0.3333, 0.5, 0.16], ["Ga", 0.5, 0.8333, 0.16], ["Ga", 0.5, 0.3333, 0.16], ["Ga", 0.6667, 0.6667, 0.16], ["Ga", 0.8333, 1.0, 0.16], ["Ga", 0.6667, 0.1667, 0.16], ["Ga", 0.8333, 0.5, 0.16], ["Ga", 0.0, 0.8333, 0.16], ["Ga", 1.0, 0.3333, 0.16], ["N", 0.0, 0.5, 0.1731], ["N", 0.1667, 0.8333, 0.1731], ["N", 0.0, 0.0, 0.1731], ["N", 0.1667, 0.3333, 0.1731], ["N", 0.3333, 0.6667, 0.1731], ["N", 0.3333, 0.1667, 0.1731], ["N", 0.5, 0.5, 0.1731], ["N", 0.6667, 0.8333, 0.1731], ["N", 0.5, 0.0, 0.1731], ["N", 0.6667, 0.3333, 0.1731], ["N", 0.8333, 0.6667, 0.1731], ["N", 0.8333, 0.1667, 0.1731], ["Ga", 0.0, 0.5, 0.2133], ["Ga", 0.1667, 0.8333, 0.2133], ["Ga", 0.0, 0.0, 0.2133], ["Ga", 0.1667, 0.3333, 0.2133], ["Ga", 0.3333, 0.6667, 0.2133], ["Ga", 0.3333, 0.1667, 0.2133], ["Ga", 0.5, 0.5, 0.2133], ["Ga", 0.6667, 0.8333, 0.2133], ["Ga", 0.5, 0.0, 0.2133], ["Ga", 0.6667, 0.3333, 0.2133], ["Ga", 0.8333, 0.6667, 0.2133], ["Ga", 0.8333, 0.1667, 0.2133], ["N", 0.1667, 0.6667, 0.2264], ["N", 0.3333, 1.0, 0.2264], ["N", 0.1667, 0.1667, 0.2264], ["N", 0.3333, 0.5, 0.2264], ["N", 0.5, 0.8333, 0.2264], ["N", 0.5, 0.3333, 0.2264], ["N", 0.6667, 0.6667, 0.2264], ["N", 0.8333, 1.0, 0.2264], ["N", 0.6667, 0.1667, 0.2264], ["N", 0.8333, 0.5, 0.2264], ["N", 0.0, 0.8333, 0.2264], ["N", 1.0, 0.3333, 0.2264], ["H", 0.3333, 1.0, 0.2474], ["H", 0.1667, 0.1667, 0.2474], ["H", 0.3333, 0.5, 0.2474], ["H", 0.5, 0.8333, 0.2474], ["H", 0.6667, 0.6667, 0.2474], ["H", 0.6667, 0.1667, 0.2474], ["H", 0.8333, 0.5, 0.2474], ["H", 0.0, 0.8333, 0.2474], ["H", 1.0, 0.3333, 0.2474], ["B", 0.9038, 0.4662, 0.7728], ["O", 0.0214, 0.8371, 0.7848], ["O", 0.9577, 0.5985, 0.7836], ["O", 0.095, 0.8166, 0.8292], ["Ge", 0.7938, 0.06, 0.8508], ["B", 0.0753, 0.8981, 0.6238], ["O", 0.7142, 0.8185, 0.9636], ["O", 0.5299, 0.8542, 0.813], ["B", 0.1936, 0.6945, 0.6806], ["O", 0.9786, 0.5331, 0.9618], ["B", 0.0058, 0.7242, 0.7702], ["O", 0.148, 0.8381, 0.9634], ["B", 0.0184, 0.1443, 0.8897], ["O", 0.8106, 0.0842, 0.8152], ["O", 0.9654, 0.443, 0.7507], ["O", 0.8496, 0.8323, 0.9247], ["O", 0.1838, 0.6181, 0.8358], ["O", 0.2121, 0.6231, 0.701], ["O", 0.6102, 0.4614, 0.648], ["O", 0.6111, 0.5849, 0.9079], ["B", 0.3014, 0.6395, 0.8494], ["Ge", 0.8296, 0.8073, 0.8538], ["B", 0.6804, 0.7315, 0.7846], ["B", 0.6112, 0.4664, 0.8996], ["O", 0.2973, 0.6816, 0.6142], ["O", 0.556, 0.1144, 0.6748], ["O", 0.5754, 0.3414, 0.6975], ["O", 0.3033, 0.074, 0.9025], ["O", 0.3001, 0.6582, 0.9636], ["O", 0.4682, 0.8216, 0.6634], ["O", 0.9609, 0.1568, 0.9139], ["O", 0.5202, 0.1908, 0.8637], ["O", 0.85, 0.9046, 0.6788], ["O", 0.9598, 0.147, 0.8652], ["O", 0.7529, 0.3494, 0.6108], ["B", 0.846, 0.1031, 0.6395], ["O", 0.0771, 0.0964, 0.6924], ["O", 0.4725, 0.7169, 0.9287], ["B", 0.5735, 0.1457, 0.9497], ["O", 0.2354, 0.1985, 0.9329], ["Ge", 0.679, 0.9671, 0.7935], ["O", 0.3278, 0.9668, 0.6491], ["O", 0.3773, 0.1355, 0.6127], ["O", 0.724, 0.8807, 0.8586], ["O", 0.8499, 0.6508, 0.6111], ["O", 0.7758, 0.2495, 0.7282], ["B", 0.6261, 0.1847, 0.8507], ["O", 0.1492, 0.847, 0.6098], ["O", 0.4035, 0.6323, 0.8351], ["O", 0.6795, 0.1106, 0.8636], ["O", 0.3197, 0.6633, 0.8773], ["B", 0.1672, 0.0597, 0.7034], ["O", 0.595, 0.8007, 0.6117], ["O", 0.0092, 0.9621, 0.6135], ["O", 0.6208, 0.2732, 0.9622], ["O", 0.7931, 0.3595, 0.7861], ["O", 0.6275, 0.4055, 0.7433], ["Ge", 0.484, 0.1799, 0.8987], ["O", 0.9982, 0.341, 0.71], ["O", 0.369, 0.3885, 0.6517], ["O", 0.417, 0.446, 0.7647], ["O", 0.8421, 0.5357, 0.6608], ["B", 0.2562, 0.721, 0.8926], ["O", 0.714, 0.6441, 0.7714], ["O", 0.2017, 0.8202, 0.6851], ["O", 0.508, 0.5026, 0.9625], ["Ge", 0.0862, 0.6876, 0.8502], ["O", 0.5917, 0.3739, 0.8008], ["Ge", 0.4828, 0.5662, 0.9318], ["B", 0.2267, 0.1361, 0.9077], ["B", 0.8073, 0.7922, 0.9514], ["O", 0.9187, 0.8785, 0.8231], ["B", 0.2365, 0.3196, 0.9385], ["O", 0.0844, 0.8883, 0.6525], ["O", 0.5148, 0.02, 0.9628], ["O", 0.0365, 0.5438, 0.6137], ["B", 0.5051, 0.7211, 0.8181], ["Ge", 0.4696, 0.1609, 0.6986], ["O", 0.3001, 0.1268, 0.6927], ["B", 0.7235, 0.5518, 0.6628], ["Ge", 0.4722, 0.8245, 0.6278], ["O", 0.2658, 0.7294, 0.9205], ["O", 0.7073, 0.0323, 0.6478], ["O", 0.6287, 0.0484, 0.7697], ["O", 0.7447, 0.6266, 0.85], ["Ge", 0.6359, 0.0878, 0.7353], ["O", 0.9207, 0.7675, 0.706], ["O", 0.4847, 0.473, 0.7173], ["O", 0.5783, 0.1387, 0.921], ["B", 0.7962, 0.5532, 0.8639], ["B", 0.1642, 0.6244, 0.6276], ["O", 0.1755, 0.4032, 0.6665], ["O", 0.8429, 0.1675, 0.9636], ["B", 0.915, 0.3446, 0.7302], ["B", 0.0113, 0.842, 0.8125], ["B", 0.3792, 0.0276, 0.6244], ["O", 0.4802, 0.0898, 0.7301], ["O", 0.6406, 0.9684, 0.7111], ["B", 0.9187, 0.7889, 0.9077], ["O", 0.6776, 0.2478, 0.8261], ["B", 0.6879, 0.3304, 0.8043], ["B", 0.3886, 0.4544, 0.7372], ["O", 0.1776, 0.7689, 0.8801], ["O", 0.733, 0.8649, 0.7756], ["Ge", 0.1728, 0.4475, 0.7007], ["O", 0.1357, 0.133, 0.8884], ["O", 0.1321, 0.9635, 0.7239], ["O", 0.7289, 0.6615, 0.6764], ["O", 0.158, 0.6422, 0.6542], ["B", 0.9587, 0.0399, 0.6767], ["O", 0.8525, 0.7042, 0.9641], ["O", 0.4958, 0.5039, 0.612], ["O", 0.0299, 0.7358, 0.743], ["O", 0.4611, 0.9706, 0.6121], ["O", 0.1407, 0.3054, 0.9599], ["B", 0.0288, 0.8268, 0.7242], ["B", 0.8391, 0.7813, 0.6871], ["O", 0.9159, 0.5533, 0.8567], ["Ge", 0.9693, 0.142, 0.9491], ["O", 0.9486, 0.1258, 0.6581], ["B", 0.5665, 0.4118, 0.7195], ["B", 0.2025, 0.8937, 0.662], ["O", 0.501, 0.3424, 0.9072], ["B", 0.2446, 0.3822, 0.6447], ["O", 0.3067, 0.4381, 0.9243], ["O", 0.5852, 0.6728, 0.8058], ["O", 0.969, 0.7033, 0.9158], ["Ge", 0.6024, 0.9853, 0.677], ["Ge", 0.8551, 0.5112, 0.6258], ["Ge", 0.5833, 0.4668, 0.7725], ["B", 0.3485, 0.7038, 0.9381], ["O", 0.72, 0.47, 0.8852], ["O", 0.9426, 0.8327, 0.881], ["O", 0.2629, 0.4379, 0.7296], ["O", 0.191, 0.3654, 0.6188], ["O", 0.8781, 0.1515, 0.6138], ["B", 0.4904, 0.4511, 0.6369], ["O", 0.997, 0.0148, 0.9636], ["Ge", 0.0076, 0.6914, 0.9497]]}, "definitions": "The barrier for holes is the channel's valence edge less the insulator's, and that for electrons is the insulator's conduction edge less the channel's. By our own rule, the glass's valence edge passes over one filled level for every 20 anions, which in oxides usually puts it 0.2 to 0.7 eV under the highest, and with nitrogen can put it further. Its conduction edge passes over up to as many empty levels that are spread over fewer than ten atoms.", "run_times": ["r²SCAN and HSE06 on the channel's crystal (4 atoms): 11 s on 16 vCPUs (Intel Xeon).", "melt, quench and vibrations of the glass with PET-MAD, 6 runs (122 atoms): 2,634 to 3,146 s each on 4 vCPUs (AMD EPYC).", "r²SCAN relaxation of the glass in the DFT code, 6 runs (122 atoms): 515 to 934 s each on 16 vCPUs (AMD EPYC, Intel Xeon).", "levels of the glass in the DFT code, once with HSE06 and twice with dielectric-dependent PBE0, 6 runs (122 atoms): 294 to 739 s each on 16 vCPUs (AMD EPYC, Intel Xeon).", "melt and quench of the insulator on the channel with PET-MAD, 10 runs (307 atoms): 1,270 to 3,228 s each on 16 vCPUs (AMD EPYC).", "r²SCAN relaxation of the stack in the DFT code, 10 runs (397 atoms): 506 to 1,417 s each on 16 vCPUs (Intel Xeon)."]}